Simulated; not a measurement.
{"formula": "ZrSeS", "space_group": "P2_1/m", "property": "phonon spectrum", "method": {"name": "harmonic phonons by finite displacements in r²SCAN+rVV10", "program": "The DFT code for the forces and phonopy 4.13 for the interpolation, with our own scripts for the force constants and sums", "known_error": "In our tests of r²SCAN on insulators without moments, the highest optical frequency at Γ, without any longitudinal shift, was typically 1.3% from the measured one (91 crystals) and the entropy at 298 K 1.2% (62), with nine in ten within about 6 and 4%, but one soft polar mode was 30% too low."}, "notes": ["The force constants are from frozen waves at 8 distinct wavevectors, on a superlattice that is at least 7 Å across.", "The LO–TO splitting is from Born charges and ε∞ found by perturbation theory with r²SCAN.", "The optical frequencies at Γ are without the shift of the longitudinal modes.", "The sums over the modes are given whether or not the crystal survives to each temperature, and leave out anharmonicity and thermal expansion.", "An instability between the calculated wavevectors could be missed, as could a weak one to a uniform strain.", "The Debye temperature is that of a Debye spectrum with the same mean frequency, and can lie far from the usual one, which rests on the sound waves.", "The dispersion's lines are in the reciprocal axes of the conventional cell, and run from Γ up to the wave that doubles the primitive cell. A point with * is interpolated, which is least sure for the lowest branches, and can make a real mode imaginary. At ζ = 0 the longitudinal modes have their shift for that direction. On a superlattice under 10 Å across, a low mode with * can be off by half or more, as one was in our test of HfVGe.", "Wavevectors q are in the reciprocal axes of the conventional cell."], "caution": "Some of these results are doubtful; see the notes after them.", "values": {"has_imaginary_modes": false, "highest_frequency_cm-1": 332, "optical_frequencies_at_gamma_cm-1": [68, 104, 122, 125, 132, 155, 165, 206, 216, 237, 243, 258, 265, 309, 316], "highest_longitudinal_frequency_at_gamma_cm-1": 328, "frequencies_at_zone_boundary_cm-1": {"q = (0, 0, 1/2)": [26, 26, 50, 65, 103, 123, 125, 135, 150, 165, 207, 218, 235, 242, 255, 267, 311, 325], "q = (1/2, 0, 0)": [42, 50, 72, 74, 115, 124, 128, 128, 170, 215, 217, 220, 234, 242, 254, 292, 314, 332], "q = (1/2, 0, 1/2)": [46, 59, 72, 78, 115, 117, 126, 131, 172, 212, 220, 222, 230, 241, 255, 295, 307, 318], "q = (0, 1/2, 1/2)": [64, 64, 124, 124, 147, 147, 166, 166, 178, 178, 209, 209, 246, 246, 290, 290, 302, 302], "q = (0, 1/2, 0)": [65, 65, 121, 121, 149, 149, 166, 166, 178, 178, 209, 209, 245, 245, 294, 294, 301, 301], "q = (1/2, 1/2, 1/2)": [66, 66, 101, 101, 136, 136, 148, 148, 168, 168, 218, 218, 240, 240, 284, 284, 307, 307], "q = (1/2, 1/2, 0)": [69, 69, 102, 102, 137, 137, 151, 151, 165, 165, 217, 217, 240, 240, 285, 285, 310, 310]}, "dispersion_cm-1": {"(ζ, 0, 0)": {"ζ = 0": [0, 0, 0, 68, 104, 122, 125, 155, 165, 204, 216, 223, 237, 243, 258, 307, 316, 325], "ζ = 1/8*": [12, 21, 34, 67, 101, 123, 125, 154, 165, 206, 217, 222, 237, 243, 257, 305, 316, 327], "ζ = 1/4*": [24, 40, 63, 67, 95, 125, 126, 149, 167, 209, 218, 220, 235, 242, 256, 300, 315, 329], "ζ = 3/8*": [35, 56, 58, 86, 95, 127, 128, 138, 169, 213, 218, 219, 234, 242, 255, 295, 314, 331], "ζ = 1/2": [42, 50, 72, 74, 115, 124, 128, 128, 170, 215, 217, 220, 234, 242, 254, 292, 314, 332]}, "(0, ζ, 0)": {"ζ = 0": [0, 0, 0, 68, 104, 125, 132, 155, 165, 172, 206, 237, 243, 258, 265, 309, 312, 316], "ζ = 1/8*": [32, 36, 65, 74, 118, 131, 140, 153, 163, 175, 205, 235, 248, 253, 265, 305, 312, 313], "ζ = 1/4*": [55, 63, 69, 126, 138, 146, 152, 157, 160, 178, 207, 224, 247, 247, 272, 298, 305, 312], "ζ = 3/8*": [63, 65, 97, 140, 146, 149, 160, 163, 172, 181, 210, 212, 244, 246, 281, 299, 301, 306], "ζ = 1/2": [65, 65, 121, 121, 149, 149, 166, 166, 178, 178, 209, 209, 245, 245, 294, 294, 301, 301]}, "(0, 0, ζ)": {"ζ = 0": [0, 0, 0, 68, 104, 122, 125, 132, 155, 165, 207, 216, 237, 243, 258, 265, 316, 323], "ζ = 1/8*": [10, 10, 19, 68, 103, 122, 125, 133, 154, 165, 207, 216, 237, 243, 257, 265, 315, 323], "ζ = 1/4*": [18, 19, 35, 67, 103, 123, 125, 134, 153, 165, 207, 217, 236, 243, 256, 266, 313, 324], "ζ = 3/8*": [24, 24, 46, 65, 103, 123, 125, 135, 151, 165, 207, 218, 236, 242, 256, 267, 312, 325], "ζ = 1/2": [26, 26, 50, 65, 103, 123, 125, 135, 150, 165, 207, 218, 235, 242, 255, 267, 311, 325]}}, "density_of_states": {"bin_width_cm-1": 20, "percent_of_modes": [0, 1, 4, 9, 4, 5, 9, 12, 10, 2, 8, 5, 11, 4, 6, 11, 1]}, "mean_frequency_cm-1": 184, "mean_frequency_by_element_cm-1": {"Zr": 152, "Se": 149, "S": 250}, "debye_temperature_of_the_mean_frequency_K": 352, "widest_gap_cm-1": 0, "zero_point_energy_meV_per_atom": 34.2, "vibrational_free_energy_meV_per_atom": {"50 K": 34, "100 K": 30, "200 K": 12, "298 K": -16, "600 K": -145, "1000 K": -375}, "vibrational_entropy_J_per_K_mol_atoms": {"50 K": 3.3, "100 K": 10.5, "200 K": 23.1, "298 K": 32.0, "600 K": 48.7, "1000 K": 61.3}, "isochoric_heat_capacity_J_per_K_mol_atoms": {"50 K": 6.4, "100 K": 14.6, "200 K": 21.2, "298 K": 23.1, "600 K": 24.5, "1000 K": 24.8}, "isochoric_specific_heat_at_298_K_J_per_g_K": 0.343, "mean_on_site_force_constant_N_per_m": {"Zr": 161, "Se": 116, "S": 125}, "rms_displacement_along_one_axis_at_298_K_Å": {"Zr": 0.098, "Se": 0.091, "S": 0.091}, "rms_displacement_along_one_axis_at_0_K_Å": {"Zr": 0.041, "Se": 0.041, "S": 0.05}, "rms_displacement_by_axis_at_298_K_Å": {"Zr": {"a": 0.084, "b": 0.08, "c": 0.124}, "Se": {"a": 0.093, "b": 0.086, "c": 0.093}, "S": {"a": 0.092, "b": 0.084, "c": 0.097}}}, "structure": {"cell": {"a": 6.459, "b": 3.732, "c": 6.075, "beta": 90.66}, "sites": [["Zr", "2e", 0.2452, 0.25, 0.0046], ["Se", "2e", 0.5866, 0.25, 0.2603], ["S", "2e", 0.9141, 0.25, 0.7647]], "relaxed_in": "r²SCAN+rVV10", "starting_structure": "a calculated one from the Alexandria database"}, "ground_state": {"method": "r²SCAN+rVV10", "program": "dft", "energy_above_hull_meV_per_atom": 2, "magnetic_order": "none"}, "notes_on_the_results": {"notes": ["The zone's boundary is listed only where a wave doubles the cell. The softest mode there has 47% of its kinetic energy on Zr, 38% on Se and 15% on S, and moves the atoms mostly along a.", "The spectrum has no gap wider than 6 cm⁻¹.", "The displacements are rough, since they rest on long waves that slide layers, chains or molecules past one another.", "The remaining notes are on the crystal's structure and ground state.", "At its size, the gap in r²SCAN+rVV10 is typically 20 to 40% too narrow, by our tests, and can be under half the real one."]}, "run_times": {"this_property": ["r²SCAN+rVV10 single point (6 atoms, 384 k-points): 24 s on 4 vCPUs (AMD EPYC).", "r²SCAN+rVV10 single point, 50 runs: from 11 s (6 atoms, 384 k-points) to 31 s (12 atoms, 192 k-points) on 16 vCPUs (AMD EPYC), summing to 16 min.", "r²SCAN DFPT permittivity and Born charges with their ground state (6 atoms, 168 k-points, further k-points of its own for the field's response): 29 s on 16 vCPUs (AMD EPYC).", "phonopy, phonon spectrum and thermal properties from given force constants (6 atoms): 2 s on 4 vCPUs (AMD EPYC).", "phonopy, phonon density of states from given force constants (6 atoms): 2 s on 4 vCPUs (AMD EPYC).", "phonopy, phonon dispersion from given force constants (6 atoms): 1 s on 4 vCPUs (AMD EPYC).", "Together these used 4.5 vCPU-hours."]}}